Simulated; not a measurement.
{"property": "adsorption energy", "adsorbate": "AcOH", "adsorbate_name": "acetic acid", "adsorbate_formula": "C2H4O2", "surface": "bare tetragonal W₂N(001), of the β-Mo₂N type", "series": ["Adsorption of AcOH on the bare (100) faces of cubic nitrides and carbides, changing the compound"], "definition": "The energy of the slab with one adsorbate, less those of the relaxed clean slab and the free adsorbate, so that a negative one means binding. It has no zero-point, thermal or spin–orbit term.", "method": "Plane-wave PAW DFT, with a dipole correction and Gaussian smearing of 0.2 eV, extrapolated to none. r²SCAN+rVV10 relaxed the slabs at a cutoff of 570 eV with a shifted 2×2 mesh, and their energies are single points with a Γ-centred 3×3 mesh. rev-vdW-DF2 and vdW-DF2 each relaxed the lowest structure and its references again, with no search of its own (so a looser form may be lower in it) and with the slab scaled to its own lattice, at 510 eV (570 for vdW-DF2). The free adsorbate is in a box, at Γ with 0.01 eV of smearing. The DFT code's cutoffs are the middle of a smooth edge, and its single points have its search for lower electronic states. The slab's runs have no spin.", "slab": "The slab was cut from the bulk crystal, with 4 atomic layers. The lowest 2 are held at the bulk's places. The best arrangements from annealing with the learned potential PET-MAD-S were at most 0.01 eV lower in DFT. Its cell has 64 W and 32 N, and one adsorbate on one side, which is 0.68 per nm².", "search": "The learned potential PET-MAD with D3 and another learned potential proposed poses from 240 starts and 48 further moves. DFT took a few steps in 8 trials, and went on to relax 4. The search was for the whole molecule, and didn't look for its reactions, whose products may lie much lower. Starts were put in contact, so a barrier may lie between the gas and a structure here.", "known_errors": "Against 5 measured energies of small molecules on RuO₂, IrO₂ and TiN, r²SCAN+rVV10 failed our check. It missed them by 0.47 eV on average (41% of their mean), mostly binding too strongly. The other methods' errors in the energies were 31% in rev-vdW-DF2, 17% in vdW-DF2 and 36% in RPBE. Against the RPA on its own structures, on Cu, Ru, Mo and TiN, r²SCAN+rVV10 bound molecules more strongly by 0.42 eV on average (44%, in 38 cases), and atoms and radicals by 0.45 eV (12%, in 17). rev-vdW-DF2 did so by 21% and 13%. In 70 random cases, two searches that were at least as thorough as this one differed by over 0.05 eV in five (by up to 1.2 eV, or about 50%), and in a sixth only one of them found a minimum with the molecule whole. So a lower structure is missed in a few per cent or more. In 25 cases, 1.3 to 2 times the area moved the energy by 0.02 eV on average (1%), and 0.19 at most. On ten metallic faces two more held layers moved CO's and O's energies by 0.06 eV on average (2%), and by 0.13 at most.", "notes": ["This ordered crystal is a model of the cubic phase, whose N atoms are disordered.", "The energies here count from a higher, metastable form."], "adsorption_energy_eV": {"r²SCAN+rVV10": -2.6, "rev-vdW-DF2": null, "vdW-DF2": null}, "why_null": {"rev-vdW-DF2": "It didn't keep this form in that functional. It is split into C2H3O (bonded to the surface's W) and OH (bonded to the surface's W). Within the adsorbate 1 C–O bond opened.", "vdW-DF2": "It didn't keep this form in that functional. It is split into C2H3O (bonded to the surface's W) and OH (bonded to the surface's W). Within the adsorbate 1 C–O bond opened."}, "lower_product_from_another_start": {"about": "So in r²SCAN+rVV10 the whole adsorbate is at best metastable. The barrier to this wasn't calculated and may be high, and other products may lie lower.", "binding": "It is split into C2H3O (bonded to the surface's W) and OH (bonded to the surface's W). Within the adsorbate 1 C–O bond opened.", "energy_from_the_same_zero_eV": {"r²SCAN+rVV10": -3.04, "rev-vdW-DF2": -2.63, "vdW-DF2": -3.02}}, "log10_of_the_desorption_rate_per_s": {"about": "Only an estimate, which takes the binding energy for the barrier. Its prefactor of 1e16 per second is assumed, and could be off by two or three powers of ten. Each 0.1 eV of error in the energy is about another, and r²SCAN+rVV10 mostly binds too strongly, so the true rate is probably higher. A reaction may come first.", "150 °C": {"r²SCAN+rVV10": -15}, "300 °C": {"r²SCAN+rVV10": -7}}, "in_r²SCAN+rVV10": {"geometry": {"about": "A bond here is a distance within 0.4 Å of the sum of two covalent radii, or 0.3 Å with H.", "binding": "2 of its O are each bonded to 1 W of the surface; 1 of its C is bonded to 1 W of the surface.", "bonds_to_the_surface": {"adsorbate O (which had bonds to 1 C) to surface W (which had 3 N among its neighbours)": {"ang": [2.0], "bond_index_ICOBI": [0.64]}, "adsorbate C (which had bonds to 1 C and 2 O) to surface W (which had 2 N among its neighbours)": {"ang": [2.25], "bond_index_ICOBI": [0.6]}, "adsorbate O (which had bonds to 1 C and 1 H) to surface W (which had 3 N among its neighbours)": {"ang": [2.15], "bond_index_ICOBI": [0.4]}}, "height_of_its_lowest_O_over_the_outermost_N_and_W_ang": 1.71, "its_most_changed_bonds_free_and_adsorbed_ang": {"C–O": [[1.356, 1.575], [1.203, 1.389]], "C–C": [[1.496, 1.506]], "C–H": [[1.085, 1.092], [1.091, 1.097], [1.09, 1.09]]}, "largest_move_in_the_slab_but_for_H_ang": {"W": 0.17}, "shortest_distance_to_its_periodic_images_ang": 8.56}, "parts_of_the_energy_eV": {"straining_the_slab": 0.28, "straining_the_adsorbate": 3.87, "joining_the_two_in_those_shapes": -6.75}, "rVV10's_term_within_the_whole_eV": -0.42, "bader_charges_e": {"net_on_the_adsorbate's_atoms": -1.06, "at_its_closest_bonds_before_and_after": {"adsorbate O (which had bonds to 1 C)": [-1.23, -1.17], "adsorbate C (which had bonds to 1 C and 2 O)": [1.64, 0.59], "surface W (which had 2 N among its neighbours)": [0.65, 0.93], "adsorbate O (which had bonds to 1 C and 1 H)": [-1.15, -1.1]}}, "dipole_of_the_free_adsorbate_debye": 1.77, "work_function_clean_and_covered_eV": [3.88, 3.77], "d_band_centre_of_the_clean_site_from_the_fermi_level_eV": {"W": -0.34}, "other_relaxed_structures": [{"binding": "1 of its C is bonded to 1 W of the surface; 1 of its O is bonded to 2 W of the surface; 1 of its O is bonded to 1 W of the surface.", "closest_bonds": ["adsorbate C (which had bonds to 1 C and 2 O) to surface W (which had 3 N among its neighbours), 2.27 Å", "adsorbate O (which had bonds to 1 C) to surface W (which had 3 N among its neighbours), 2.17 Å"], "energy_from_the_same_zero_eV": -2.48}], "structure": {"about": "In Å, from the slab's nearest atom, with z along the outward normal.", "cell_ang": [[12.103, 0.0, 0.0], [0.0, 12.103, 0.0], [0.0, 0.0, 27.0]], "adsorbate": ["C -2.58 0.10 3.12", "C -2.08 0.68 1.83", "O -0.69 0.63 1.77", "O -2.43 2.21 1.92", "H -2.06 0.55 3.98", "H -2.38 -0.97 3.12", "H -3.65 0.26 3.22", "H -1.75 2.62 2.48"], "nearest_atoms_of_the_slab": ["W 0.00 0.00 0.00", "W -2.81 3.01 -0.04", "W -2.88 0.05 -0.18", "N -4.42 1.53 0.08", "N -1.42 -1.58 0.16", "N 1.65 1.52 0.10", "N -1.33 4.56 0.20", "W 0.23 3.08 -0.22", "W -1.37 1.52 -1.81", "W -2.90 -3.07 -0.08"]}}, "orbital_levels_from_the_vacuum_eV": {"about": "An empty level within 1.2 eV of the vacuum is left out.", "r²SCAN+rVV10": {"free_adsorbate": {"highest_filled": -6.82}}}, "runs_below": "They are those on the slab with its adsorbate, and any that ran out of memory. The references' had like inputs, and are left out with their warnings. The first steps were stopped after six on purpose, which the DFT code can call a failure.", "run_times": ["relaxations with a learned potential, and not DFT (104 atoms): 23 s on one shared H100.", "search for poses with the learned potential PET-MAD-S 1.6.0 and D3 (104 atoms): 873 s on 16 vCPUs (Intel Xeon).", "r²SCAN+rVV10 first steps from several poses in the DFT code, 2 runs (104 atoms): 1,079 to 1,645 s each on 8 vCPUs (AMD EPYC, Intel Xeon).", "r²SCAN+rVV10 relaxation, 4 runs (104 atoms): 294 to 725 s each on 8 vCPUs (AMD EPYC, Intel Xeon).", "r²SCAN+rVV10 single point, 3 runs (104 atoms): 386 to 1,104 s each on 16 vCPUs (AMD EPYC, Intel Xeon).", "rev-vdW-DF2 relaxation, 2 runs (104 atoms): 532 to 942 s each on 8 vCPUs (AMD EPYC, Intel Xeon).", "rev-vdW-DF2 single point, 2 runs (104 atoms): 85 to 101 s each on 16 vCPUs (AMD EPYC).", "vdW-DF2 relaxation, 2 runs (104 atoms): 928 to 1,409 s each on 8 vCPUs (AMD EPYC).", "vdW-DF2 single point, 2 runs (104 atoms): 123 to 211 s each on 16 vCPUs (AMD EPYC, Intel Xeon)."]}